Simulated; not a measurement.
{"formula": "NbCrNi", "space_group": "Amm2", "property": "magnetic ground state among collinear orders", "method": {"name": "r²SCAN", "program": "dft", "known_error": "On metals of V to Ni other than oxides and halides in our tests, it told rightly whether a magnet has a net moment or is an antiferromagnet in 82 of 96, made strong magnets' net moments 14% too large on average, and gave moments to 13 of 22 that have no magnetic order. Its competing phases and elements may have used any of our builds. Put on one zero, their energies agreed within 0.13 meV per atom in nine of ten, but about one magnetic run in fifty ended in another state."}, "notes": ["The moments are spins alone, and a site's is that within a sphere whose radius is about 0.4 of its atom's shortest bond.", "A label such as Nb1 counts that element's sites, in the structure's order.", "The polarisation is averaged over about 0.1 eV.", "Moments that are too large can reverse the polarisation's sign, as they do in iron.", "r²SCAN puts the magnetic metals Cr, Fe and Co too low in energy beside many of their compounds, so one that has been made can seem unstable, most of all where that element is among its competing phases.", "In our tests r²SCAN made most magnetic metals' net moments too large, a few by over half. A weak moment can be several times too large, and even a large one may not be real."], "caution": "Some of these results are doubtful; see the notes after them.", "values": {"magnetic_order": "ferrimagnetic", "kind_of_order_is_decided_in_this_method": false, "net_moment_μB_per_formula_unit": 0.5, "magnetisation_T": 0.14, "site_moments_μB": {"Nb1": -0.32, "Nb2": -0.43, "Cr1": 1.89, "Cr2": [1.91, -1.91], "Ni1": 0.07, "Ni2": -0.06, "Ni3": [0.04, -0.04]}, "spin_polarisation_at_fermi_level_percent": 16, "list_of_orders": [{"order": "the ground state's order (spins opposed in all of the Cr2–Cr2 pairs at 2.36 Å, all at 2.46 Å, half of the Cr1–Cr2 pairs at 2.51 Å, none of the Cr1–Cr1 pairs at 3.88 Å and none at 4.10 Å)", "energy_meV_per_magnetic_atom": -71}, {"order": "spins opposed in all of the Cr2–Cr2 pairs at 2.36 Å, all at 2.46 Å, half of the Cr1–Cr2 pairs at 2.51 Å, all of the Cr1–Cr1 pairs at 3.88 Å and all at 4.10 Å", "energy_meV_per_magnetic_atom": -63}, {"order": "spins opposed in all of the Cr2–Cr2 pairs at 2.36 Å, none at 2.46 Å, all of the Cr1–Cr2 pairs at 2.51 Å, all of the Cr1–Cr1 pairs at 3.88 Å and none at 4.10 Å", "energy_meV_per_magnetic_atom": -54}, {"order": "parallel spins (0.8 to 1.7 μB on Cr)", "energy_meV_per_magnetic_atom": 0}]}, "structure": {"cell": {"a": 7.982, "b": 4.821, "c": 8.485}, "sites": [["Nb", "4c", 0.1884, 0, 0], ["Nb", "4c", 0.3163, 0, 0.3305], ["Cr", "4c", 0.2571, 0, 0.6628], ["Cr", "4d", 0, 0.2556, 0.7516], ["Ni", "2a", 0, 0, 0.4984], ["Ni", "2b", 0.5, 0, 0.834], ["Ni", "4e", 0.5, 0.2447, 0.079]], "relaxed_in": "r²SCAN", "starting_structure": "a calculated one from the Materials Project"}, "ground_state": {"method": "r²SCAN", "program": "dft", "energy_above_hull_meV_per_atom": 120}, "notes_on_the_results": {"notes": ["By their coarse meshes of k-points, the list's energies can be several meV off.", "The magnetic order is undecided, since the lowest states are too close to rank with confidence. One of them has opposed spins and no net moment, and the values are for another. Spins are opposed in all of the Cr2–Cr2 pairs at 2.36 Å and in all at 2.46 Å.", "This is the lowest state found from 30 collinear starts. The list's distances and energies, per Cr, are from rougher runs with fewer k-points, on one structure close to the final one. With the two compared states relaxed and with the full k-points, this state lies 44 meV per Cr below the state that parallel spins led to. Some spins of a parallel start turned over by themselves, so there is no relaxed parallel state to compare with. The list leaves out further states, from −52 up.", "In its magnetic order, a distortion shifts atoms by up to 0.07 Å, which is averaged out in the structure that is given."]}}